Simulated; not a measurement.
{"film": "amorphous In–Ga–Zn oxide (In:Ga:Zn = 5:1:3)", "defect": "one added H", "method": "Plane-wave PAW DFT in VASP 6.6.1, with the potentials In_d, Ga_d_GW, Zn, O and H, at 450 eV, in a periodic amorphous cell of about 72 metal atoms, made self-consistent at the one k-point (¼, ¼, ¼). Each run begins with a rough one in PBEsol, which in a charged cell gives a BRMIX warning, as it starts from neutral atoms. Every run is a single point at a structure that r²SCAN relaxed in our DFT code, in a cell that a learned potential had quenched. A defect's structure is a minimum from a search about one site. It needn't be the lowest there, nor its charge the stable one. The cell has one defect for about 100 O, and a uniform background cancels any charge. Its O are matched to the perfect film's by the least movement, which also names any vacant site, and a distance from the defect is from the nearest of that site and its H. The O K edge is the absorption of X-rays by one O's 1s electron, in the dipole approximation, as the mean of three polarisations. The cell is made self-consistent, without spin, with a whole 1s electron or half of one taken from that O and from the cell, in the meta-GGA r²SCAN or LAK. With that density held, the empty levels are found at four special k-points. A line's energy is its level, plus the cost in total energy of the whole hole in the same functional, plus one constant for each method, which puts crystalline ZnO's highest peak at 537.6 eV, the median of seven published spectra, which span 1.1 eV. Lines are Gaussians, 1 eV wide at half height, and there are no vibrations or excitations of a second electron. Everything is for 528 to 548 eV. The edge is where the cross-section first reaches 0.25 Mb, the mean energy is weighted by it, and a peak is a maximum that stands out by 3% of the highest. An initial-state shift is the depth of r²SCAN's 1s level with no hole, less the mean in the perfect cell. For that, the levels of the half of the atoms that lie furthest from the defect are aligned with the perfect cell's. The O is the hydroxyl's, or at a vacancy the one within 4 Å whose level the vacancy changes most, up or down. It's compared with the O at the same site of the perfect film. A film's spectrum would be the mean over all its O. The initial-state shifts aren't corrected for the charged defect's periodic images or background. In, Ga and Zn count as bonded to O within 2.65, 2.35 and 2.5 Å, and to H within 2.45, 2.2 and 2.25, and H to O within 1.3.", "film's_making": "The film is modelled by 6 cubic, periodic and stoichiometric cells of 168 atoms, with no surface and no hydrogen of their own. A learned potential cooled each from a melt, at 10 K/ps from 1,900 to 700 K, at no pressure. 2 more of this film's cells were dropped for beginning to crystallise. r²SCAN relaxed the cells to zero pressure, though a cube keeps a shear stress of about 1 GPa, and aged them: it put a vacancy (neutral, and +2) or a proton at each O, or a hydride beside each metal atom, relaxed, undid that and relaxed again, and kept any form that was over 0.04 eV lower with no O–O or metal–metal bond. A wider search can still find lower ones. A sputtered or ALD film isn't made so, and its structure may differ.", "known_errors": "At three sites in r²SCAN with a whole hole, a 3×3×3 mesh in place of the four k-points changed the cross-section by 1% on average, and moved the edge and peaks by at most 0.1 eV, though a faint peak can come or go. No larger cell was tried, and no second code has repeated a spectrum.", "lab_check": "Six measured peaks of crystalline β-Ga₂O₃, In₂O₃ and Mg(OH)₂ were compared with our nearest ones. On the scale that we had fixed beforehand, from the highest peaks of ZnO and MgO, r²SCAN's with a whole hole were 1.0 eV off on average, or 30% of the peaks' spacing, which misses our bar of 15%. That matched different peaks of MgO, so after seeing the spectra we set the scale here on ZnO alone. On it the miss is 0.5 eV (15%) with a whole hole in either functional, which is no fresh test. Half a hole does as well on the oxides, but gives no separate first peak in the hydroxide. The heights weren't checked, and we found no measured spectrum of a film like these or of a defect.", "series": "O K edges: added H atoms in amorphous In–Ga–Zn oxide (In:Ga:Zn = 5:1:3)", "cell": {"name": "cell 5, site 160", "atoms_with_no_defect": "In40 Ga8 Zn24 O96", "side_Å": 12.97, "film's_density_g/cm³": 6.31}, "charge": "+1", "hydrogen_is": "a hydroxyl", "atoms_within_4_Å_of_the_defect_or_described_below,_by_their_numbers_in_this_cell,_xyz_in_Å": "H 168: 0.00 0.00 0.00; O 126: -0.17 -0.37 -0.91; O 112: -0.31 1.35 0.94; Ga 41: -0.39 -2.23 -0.96; In 14: -1.72 1.10 -1.36; Zn 63: -0.80 0.72 2.67; In 6: 1.53 2.23 1.16; In 3: 1.44 1.36 -2.33; O 152: -1.97 -2.43 0.06; O 153: 2.57 1.83 -0.68; O 147: 0.97 -2.28 2.10; O 82: 3.10 -0.99 -0.04; O 72: -0.35 2.32 -2.37; O 115: 1.01 -3.31 -0.59; O 160: -3.47 0.12 -0.61; O 85: 1.37 -0.37 -3.36; O 118: 2.66 0.87 2.40; Zn 69: -1.43 3.15 1.33; O 132: -2.23 3.06 -0.55; O 88: -0.74 -2.61 -2.73; O 134: -2.03 0.08 -3.28; In 32: 3.05 -1.52 1.95", "about_this_form": ["The film doesn't go back once this defect is undone, so its changes include a lasting rearrangement."], "O": "atom 126", "is": "a hydroxyl's O", "neighbours_(and_how_many_O_each_metal_has)": "Ga at 1.87 Å (4 O), In at 2.18 Å (5 O); H at 0.990 Å", "from_the_defect_Å": 0.99, "in_the_perfect_film": "Ga at 1.85 Å (4 O), In at 2.15 Å (6 O), In at 2.20 Å (5 O)", "moved_from_there_Å": 0.32, "initial-state_shift_in_r²SCAN_eV": 0.98, "of_which_the_change_from_the_perfect_film_eV": 0.81, "absorption_in_the_perfect_film": {"cross-section_in_Mb_at_every_0.5_eV_from_528_eV": {"r²SCAN, whole hole": "0.00 0.00 0.00 0.00 0.00 0.02 0.07 0.18 0.40 0.63 0.80 0.91 0.89 0.79 0.68 0.61 0.73 0.91 0.95 0.83 0.75 0.70 0.62 0.59 0.53 0.45 0.45 0.46 0.41 0.36 0.34 0.32 0.30 0.29 0.27 0.27 0.27 0.28 0.31 0.33 0.34", "r²SCAN, half a hole": "0.00 0.00 0.00 0.00 0.02 0.05 0.13 0.27 0.43 0.59 0.74 0.83 0.82 0.81 0.73 0.70 0.84 1.02 1.10 1.06 1.02 0.90 0.84 0.78 0.66 0.60 0.63 0.57 0.49 0.46 0.43 0.40 0.36 0.33 0.31 0.31 0.31 0.33 0.34 0.35 0.36", "LAK, whole hole": "0.00 0.00 0.00 0.00 0.00 0.02 0.07 0.19 0.41 0.63 0.80 0.90 0.87 0.77 0.67 0.63 0.72 0.88 0.92 0.78 0.69 0.65 0.58 0.57 0.53 0.45 0.44 0.45 0.40 0.35 0.33 0.31 0.29 0.28 0.27 0.26 0.26 0.27 0.30 0.33 0.33"}, "peaks_in_eV_(and_Mb)": {"r²SCAN, whole hole": "533.7 (0.92), 536.8 (0.95)", "r²SCAN, half a hole": "533.6 (0.83), 536.9 (1.10)", "LAK, whole hole": "533.6 (0.90), 536.8 (0.93)"}, "edge_eV": {"r²SCAN, whole hole": 531.68, "r²SCAN, half a hole": 531.43, "LAK, whole hole": 531.67}, "mean_energy_eV": {"r²SCAN, whole hole": 538.2, "r²SCAN, half a hole": 538.41, "LAK, whole hole": 538.18}}, "absorption_with_the_defect": {"cross-section_in_Mb_at_every_0.5_eV_from_528_eV": {"r²SCAN, whole hole": "0.00 0.00 0.00 0.00 0.00 0.00 0.00 0.00 0.01 0.04 0.10 0.21 0.38 0.59 0.77 0.83 0.82 0.87 1.01 1.19 1.16 1.06 1.00 0.94 0.98 0.93 0.76 0.55 0.49 0.55 0.54 0.47 0.41 0.38 0.34 0.31 0.30 0.30 0.30 0.32 0.32", "r²SCAN, half a hole": "0.00 0.00 0.00 0.00 0.00 0.00 0.00 0.01 0.03 0.07 0.14 0.22 0.33 0.44 0.57 0.67 0.70 0.72 0.82 0.99 1.06 1.09 1.01 0.99 1.10 1.17 1.02 0.79 0.83 0.89 0.79 0.66 0.60 0.53 0.45 0.41 0.39 0.37 0.39 0.39 0.37", "LAK, whole hole": "0.00 0.00 0.00 0.00 0.00 0.00 0.00 0.00 0.01 0.03 0.09 0.19 0.36 0.59 0.79 0.86 0.86 0.92 1.02 1.14 1.10 1.00 0.93 0.86 0.91 0.91 0.77 0.58 0.47 0.52 0.53 0.48 0.42 0.37 0.33 0.30 0.30 0.30 0.30 0.31 0.32"}, "peaks_in_eV_(and_Mb)": {"r²SCAN, whole hole": "537.7 (1.20), 540.1 (0.99), 542.6 (0.56)", "r²SCAN, half a hole": "538.4 (1.09), 540.5 (1.17), 542.4 (0.90)", "LAK, whole hole": "537.6 (1.15), 540.2 (0.93), 542.8 (0.53)"}, "edge_eV": {"r²SCAN, whole hole": 533.62, "r²SCAN, half a hole": 533.65, "LAK, whole hole": 533.7}, "mean_energy_eV": {"r²SCAN, whole hole": 539.52, "r²SCAN, half a hole": 540.18, "LAK, whole hole": 539.5}}, "change_from_the_perfect_film_eV": {"edge": {"r²SCAN, whole hole": 1.94, "r²SCAN, half a hole": 2.21, "LAK, whole hole": 2.03}, "mean energy": {"r²SCAN, whole hole": 1.32, "r²SCAN, half a hole": 1.77, "LAK, whole hole": 1.33}}, "run_times": ["r²SCAN ground state, with core levels and field gradients, in VASP, 2 runs (168 to 169 atoms): 496 to 848 s each on 16 vCPUs (Intel Xeon).", "r²SCAN single point with a core hole, and its absorption at that density, in VASP, 2 runs (168 to 169 atoms): 1,628 to 2,442 s each on 16 vCPUs (AMD EPYC).", "r²SCAN single point with half a core hole, and its absorption at that density, in VASP, 2 runs (168 to 169 atoms): 2,308 to 3,099 s each on 16 vCPUs (AMD EPYC).", "LAK single point with a core hole, and its absorption at that density, in VASP, 2 runs (168 to 169 atoms): 2,307 to 2,531 s each on 16 vCPUs (AMD EPYC).", "LAK ground state, with core levels and field gradients, in VASP, 2 runs (168 to 169 atoms): 590 to 760 s each on 16 vCPUs (AMD EPYC)."]}